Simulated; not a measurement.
{"formula": "Li3BO3", "space_group": "P2_1/c", "property": "lattice thermal conductivity", "of": {"temperature_K": 300}, "method": {"name": "the phonons' Boltzmann equation with three-phonon, four-phonon and isotope scattering, and wave-like tunnelling between branches, on forces from r²SCAN", "program": "The DFT code, phono3py 4.13 and FourPhonon 1.3, with our own scripts for the force constants", "known_error": "In our test of r²SCAN near 300 K on 44 crystals that are bonded in three dimensions, it lay typically 13% above single crystals' measured values and 50% above polycrystals', and one in ten was off by a factor of 2."}, "notes": ["The conductivity is a mean over directions, for the perfect lattice as it is at 0 K, whether or not that survives to this temperature.", "The force constants were fitted to the forces in 70 randomly displaced supercells, with Born charges found by perturbation theory with r²SCAN.", "The strongest bonds set the cubic forces' share, which says little of a loosely held atom.", "The carriers' medians are weighted by the heat that each mode carries, and that of the free path needn't be the product of the other two. These medians follow whichever modes still carry the heat, so more scattering can raise them.", "Branches are counted from the lowest at each wavevector.", "The phonons' mesh has 165 wavevectors, and a listed mode's share of the heat is that of all its equivalent wavevectors together. The modes nearest Γ also stand for the longer waves that the mesh misses, so their shares, and those of the lowest frequencies, depend on the mesh.", "Tunnelling between branches is in the conductivity, and is left out of the shares of the heat and of the medians.", "An element's sites are numbered in the order in which the structure lists them.", "Wavevectors q are in the reciprocal axes of the conventional cell.", "The remaining notes are on the crystal's structure and ground state.", "The gap in r²SCAN is typically 20 to 30% too narrow, by our tests."], "structure": {"cell": {"a": 3.24, "b": 9.143, "c": 8.272, "beta": 101}, "sites": [["Li", "4e", 0.0087, 0.2324, 0.4826], ["Li", "4e", 0.2239, 0.0231, 0.8879], ["Li", "4e", 0.4076, 0.5729, 0.8671], ["B", "4e", 0.302, 0.1861, 0.2458], ["O", "4e", 0.1363, 0.1736, 0.7215], ["O", "4e", 0.2725, 0.0935, 0.1118], ["O", "4e", 0.4728, 0.1375, 0.4015]], "relaxed_in": "r²SCAN", "starting_structure": "a measured one from the Crystallography Open Database"}, "values": {"conductivity_W_per_m_K": 7.4, "conductivity_by_axis_W_per_m_K": {"a": 8.0, "b": 6.0, "c": 8.0}, "principal_conductivities_W_per_m_K": [6.0, 7.6, 8.5], "isotopically_pure_conductivity_W_per_m_K": 7.5, "conductivity_in_100_nm_grains_W_per_m_K": 5.4, "conductivity_by_axis_within_one_100_nm_grain_W_per_m_K": {"a": 6.1, "b": 4.3, "c": 5.6}, "frequency_below_which_heat_is_carried_in_100_nm_grains_cm-1": {"50%": 104, "90%": 253}, "percent_of_heat_by_the_lowest_three_branches_in_100_nm_grains": 61, "lattice_thermal_diffusivity_mm2_per_s": 2.4, "isochoric_heat_capacity_MJ_per_m3_K": 3.06, "heat_carriers": {"median_free_path_nm": 31, "median_speed_km_per_s": 4.1, "median_lifetime_ps": 6.5, "percent_of_heat_capacity_that_carries_half_the_heat": 0.74}, "frequency_below_which_heat_is_carried_cm-1": {"50%": 86, "90%": 219}, "percent_of_heat_by_frequency_cm-1": {"0 to 50": 13, "50 to 100": 44, "100 to 150": 21, "150 to 200": 8, "200 to 250": 5, "250 to 300": 4, "over 300": 3}, "percent_of_heat_by_branch": {"1": 32, "2": 23, "3": 15, "4": 7, "5": 3, "6": 1, "7 to 84": 19}, "modes_that_carry_the_most_heat": [{"branch": 3, "at": "q = (1/11, 0, 0)", "equivalent_wavevectors": 2, "frequency_cm-1": 68, "speed_km_per_s": 7.3, "lifetime_ps": 14, "percent_of_heat": 3.9}, {"branch": 1, "at": "q = (1/11, 1/3, 0)", "equivalent_wavevectors": 4, "frequency_cm-1": 64, "speed_km_per_s": 4.1, "lifetime_ps": 18, "percent_of_heat": 3.3}, {"branch": 1, "at": "q = (0, 0, 1/5)", "equivalent_wavevectors": 2, "frequency_cm-1": 36, "speed_km_per_s": 4.5, "lifetime_ps": 38, "percent_of_heat": 3.2}, {"branch": 2, "at": "q = (0, 0, 1/5)", "equivalent_wavevectors": 2, "frequency_cm-1": 47, "speed_km_per_s": 5.7, "lifetime_ps": 22, "percent_of_heat": 3.0}, {"branch": 2, "at": "q = (1/11, 0, 0)", "equivalent_wavevectors": 2, "frequency_cm-1": 44, "speed_km_per_s": 4.6, "lifetime_ps": 26, "percent_of_heat": 2.9}, {"branch": 4, "at": "q = (0, 1/3, 0)", "equivalent_wavevectors": 2, "frequency_cm-1": 103, "speed_km_per_s": 7.3, "lifetime_ps": 7.0, "percent_of_heat": 2.8}, {"branch": 1, "at": "q = (1/11, 0, −1/5)", "equivalent_wavevectors": 2, "frequency_cm-1": 51, "speed_km_per_s": 5.1, "lifetime_ps": 21, "percent_of_heat": 2.8}, {"branch": 1, "at": "q = (0, 1/3, 1/5)", "equivalent_wavevectors": 4, "frequency_cm-1": 56, "speed_km_per_s": 3.8, "lifetime_ps": 16, "percent_of_heat": 2.6}], "heat_capacity_weighted_anharmonic_linewidth_percent_of_frequency": 2.6, "cubic_forces_at_classical_thermal_displacements_percent_of_harmonic": 15, "four_phonon_percent_of_heat_carrying_phonons_scattering": 7, "tunnelling_percent_of_conductivity": 9}, "ground_state": {"method": "r²SCAN", "program": "dft", "energy_above_hull_meV_per_atom": 0, "magnetic_order": "none"}, "notes_on_the_results": {"notes": ["The direction of the lowest principal value lies along b.", "The conductivity would be 7% higher without four-phonon scattering, and 1% lower in the relaxation-time approximation.", "Our own correction for the longest sound waves, which phono3py's mesh samples poorly, gives 17% of the conductivity.", "The grains' walls are taken to scatter every phonon. The conductivity in grains includes 0.69 W/(m K) of tunnelling, which was calculated again with the walls' scattering added to the modes' widths. The values by axis within one grain include tunnelling.", "Tunnelling isn't calculated again for the mean values without four-phonon scattering and with one isotope of each element, but is held at 0.69 W/(m K).", "By the fitted force constants, the lowest optical mode at Γ is 121 cm⁻¹, moving the atoms mostly along a, with 67% of its kinetic energy on O (35% on O3 and 30% on O1), 23% on Li (13% on Li1) and 11% on B; and the lowest mode of the waves that double the cell, at q = (0, 1/2, 0), is 64 cm⁻¹, moving the atoms mostly along a, with 62% of its kinetic energy on O (21% on O1 and 21% on O3), 26% on Li and 12% on B. A mode can be low because its atoms are heavy, so these shares needn't show which atom is held most loosely.", "A separate calculation of its harmonic spectrum, by frozen waves, found no imaginary mode at its own wavevectors."]}, "run_times": {"this_property": ["Drawing of randomly displaced supercells: 4 s on 4 vCPUs (AMD EPYC).", "r²SCAN single point, 72 runs: from 6 s (112 atoms, 4 k-points) to 24 s (140 atoms, 12 k-points) on 16 vCPUs (AMD EPYC), summing to 13 min.", "r²SCAN single point, 2 runs (84 atoms, 4 k-points): 7 to 10 s each on 4 vCPUs (AMD EPYC).", "r²SCAN DFPT permittivity and Born charges with their ground state (28 atoms, 48 k-points, further k-points of its own for the field's response): 13 s on 16 vCPUs (AMD EPYC).", "phono3py and FourPhonon, phonon Boltzmann transport with three-phonon scattering and randomly sampled four-phonon processes, after a fit of force constants to given forces (28 atoms, 165 three-phonon q-points): 8.4 min on 16 vCPUs (AMD EPYC).", "Together these used 5.7 vCPU-hours."]}}